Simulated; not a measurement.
{"formula": "La3TiSb5", "space_group": "P6_3/mcm", "property": "a calculation that gave no result", "of": {"calculation": "a core-hole calculation", "settings": {"element": "Ti", "functional": "hse06"}}, "method": {"name": "a core-hole calculation in HSE06, for the crystal as relaxed in r²SCAN+rVV10", "program": "dft"}, "structure": {"cell": {"a": 9.566, "c": 6.278}, "sites": [["La", "6g", 0.3819, 0, 0.25], ["Ti", "2b", 0, 0, 0], ["Sb", "4d", "1/3", "2/3", 0], ["Sb", "6g", 0.7518, 0, 0.25]], "relaxed_in": "r²SCAN+rVV10", "starting_structure": "a calculated one from the Materials Project"}, "ground_state": {"method": "r²SCAN+rVV10", "program": "dft", "energy_above_hull_meV_per_atom": 0, "magnetic_order": "none"}, "notes_on_the_results": {"notes": ["The DFT code gave no binding energy, since with the hole the supercell's moments or occupations changed by more than it allows for a hole."]}, "run_times": {"this_calculation": ["HSE06 single point (18 atoms, 96 k-points): 4.9 min on 16 vCPUs (Intel Xeon).", "HSE06 ΔSCF core-level binding energy from a ground state and a spin-polarised core-hole run, with its final state rejected (36 atoms, 48 k-points): 33 min on 32 vCPUs (Intel Xeon).", "Together these used 19 vCPU-hours."]}}